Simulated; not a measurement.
{"formula": "Pt", "space_group": "I4/mmm", "property": "optical response and colour of a metal", "method": {"name": "r²SCAN", "program": "dft", "known_error": "In our tests on 21 metals, its reflectance near 633 nm missed the measured one by 4 percentage points in the median, but by 19 to 28 in copper, TiN and AuAl₂, and in an earlier test by 38 in VN."}, "notes": ["The spectrum is that of independent particles, without local fields or spin–orbit coupling. The free electrons' damping isn't calculated, but taken as 0.1 eV. The transitions between bands are smeared by 0.1 eV, and their lifetimes, which would smooth peaks and dips, are left out.", "A reflectance is a flat surface's at normal incidence, and the colour is that of its mirror reflection in daylight. They and ε are means over polarisations. The film is free-standing and has that mean ε, and the sunlight is AM1.5G. The sphere is far smaller than the wavelength, and a value for a range is a mean over photon energy.", "The lowest plasmon is taken as the first energy at which ε₁ rises through zero with an ε₂ under 2, or under 5 if that zero is sharp. The strongest peak of energy loss can lie far higher. Over 8 eV ε₁ often grazes zero, so the plasmon can be many eV wide, and another zero could have counted. Its energy hasn't been tested against measurement."], "values": {"unscreened_plasma_energy_of_free_electrons_eV": 10.21, "least_unscreened_plasma_energy_over_polarisations_eV": 9.97, "polarisation_of_plasmon_and_onset": "none, as they are those of the mean ε", "lowest_plasmon_eV": 22.37, "interband_onset_eV": null, "reflectance_percent": {"450 nm": 75, "550 nm": 79, "633 nm": 83, "650 nm": 84}, "permittivity_at_633_nm": {"ε1": -27, "ε2": 16}, "interband_ε2": {"0.5 eV": 55, "0.75 eV": 44, "1 eV": 33, "1.25 eV": 26, "1.5 eV": 22, "2 eV": 15, "3 eV": 8.6, "5 eV": 4.8}, "plasmonic_quality_−ε1/ε2_at_633_nm": 1.7, "colour_CIELAB": {"L*": 91, "a*": 1, "b*": 4, "C*": 4}, "sunlight_absorbed_by_an_opaque_piece_percent": 16, "daylight_through_a_10_nm_film_percent": 20, "width_of_hyperbolic_range_eV": 0.0, "absorption_of_a_small_sphere_in_water_um2_per_um3": {"400 to 700 nm": 11, "700 to 1350 nm": 1.4}, "mean_interband_ε2_from_800_to_2500_nm": 35}, "measured": ["Measured on Pt (Fm-3m): plasma energy 6.6 eV (300 K, infrared Drude fit).", "Measured on Pt (Fm-3m): plasma energy 5.15 eV (Drude fit by eye to infrared optical constants)."], "structure": {"cell": {"a": 3.378, "c": 2.712}, "sites": [["Pt", "2a", 0, 0, 0]], "relaxed_in": "r²SCAN", "starting_structure": "a calculated one from the Alexandria database"}, "ground_state": {"method": "r²SCAN", "program": "dft", "energy_above_hull_meV_per_atom": 0, "magnetic_order": "none"}, "notes_on_the_results": {"notes": ["The free electrons' plasma energy is 10.21 eV (10.0 across c and 10.7 along c). The mean ε₁ first rises through zero at 7.14 eV, but with an ε₂ of 3.6 that is too damped to count as a plasmon. With such a loss a zero counts only if its width is under a fifth of its energy, and this one's width is 6.36 eV. The lowest zero that is sharp, or has little loss, is the plasmon at 22.37 eV.", "The mean ε₂ of the transitions between bands is already over 1 at 0.3 eV, the lowest energy that is looked at, so no onset is given. A clear window, in which it stays under 1 just above the plasmon, is looked for only where the plasmon lies under 5 eV.", "At 633 nm, depending on the polarisation, it reflects 82% across c and 86% along c, a contrast of 4 points.", "The absorption of a small sphere of it in water has no strong, clear peak between 0.5 and 5 eV, but rises to 99 μm² per μm³ by 5 eV. The sphere's plasmon needs ε₁ near −3.5 and a small ε₂."]}, "run_times": {"this_property": ["r²SCAN single point with independent-particle optics (1 atom, 16×16×16 k-mesh, 11 empty bands): 74 s on 4 vCPUs (AMD EPYC)."]}}